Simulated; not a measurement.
{"formula": "CuIn3Sn", "space_group": "C2/m", "property": "Mössbauer parameters", "of": {"nucleus": "119Sn"}, "method": {"name": "r²SCAN", "program": "dft", "known_error": "In our tests its isomer shifts missed 27 measured ones by 0.12 mm/s on average, and its splittings were typically a quarter off, and too large for tin(II)."}, "notes": ["The parameters are for atoms at rest. Velocities are for the γ ray of 23.87 keV. The splitting has the sign of eQVzz, for the excited level's tabulated quadrupole moment Q of −132 mb (Stone, IAEA, INDC(NDS)-0833, 2021).", "The isomer shift is against CaSnO₃ or SnO₂, from the density at the nucleus by a straight line that is fitted to the measured shifts of 27 sites. How well it ranks similar crystals hasn't been tested.", "Spin–orbit coupling is left out, which can move the gradients at and beside In and Sn. In our tests it moved some heavy elements' by next to nothing, and Bi's in Bi₂Se₃ by over half.", "The remaining notes are on the crystal's structure and ground state.", "r²SCAN puts grey tin, the reference for Sn, about 0.1 eV per atom too far below white tin, the metal (against the real difference in Mehl et al., arXiv:2010.07168). So a metal's formation energy can be about 0.1 eV too high for each Sn atom, as our fit to measured intermetallics also finds, with a wide scatter. That changes its energy above the hull only where elemental Sn is a competing phase."], "caution": "The crystal's structure or ground state is in some doubt; see the notes after the results.", "structure": {"cell": {"a": 21.068, "b": 3.404, "c": 6.535, "beta": 91.16}, "sites": [["Cu", "4i", 0.0543, 0, 0.4235], ["In", "4i", 0.1204, 0, 0.0721], ["In", "4i", 0.2381, 0, 0.7953], ["In", "4i", 0.347, 0, 0.5071], ["Sn", "4i", 0.4696, 0, 0.2408]], "relaxed_in": "r²SCAN", "starting_structure": "a calculated one from the Alexandria database"}, "values": {"sites": {"Sn": {"isomer_shift_mm_per_s": 2.51, "quadrupole_splitting_mm_per_s": 0.44, "Vzz_1e21_V_per_m2": -5.25, "asymmetry": 0.04, "Vzz_axis": "at 41° to its shortest bond (to Cu)"}}}, "ground_state": {"method": "r²SCAN", "program": "dft", "energy_above_hull_meV_per_atom": 92, "magnetic_order": "none"}, "notes_on_the_results": {"notes": ["At Sn, a coarser mesh of k-points changes the quadrupole splitting by 0.03 mm/s.", "By Löwdin's projections, Sn's valence shell holds 1.60 s and 2.59 p electrons, of which the p orbital along the axis of Vzz holds 0.91 electrons, and the two across it 0.84 each on average. These counts move charge from anions to cations, so they compare only between sites with like neighbours, and to about 0.03 electron. In our tests an imbalance of under 0.2 electron followed the gradient poorly. In a few test crystals an s electron was worth about +3.6 mm/s of shift, and a p electron −0.4.", "The remaining notes are on the crystal's structure and ground state.", "The crystal's relaxation moved far from the starting structure."]}, "run_times": {"this_property": ["r²SCAN single point with electric field gradients, 2 runs (10 atoms): 20 s (800 k-points) and 21 s (1,750 k-points) on 16 vCPUs (AMD EPYC).", "r²SCAN single point (10 atoms, 392 k-points): 16 s on 16 vCPUs (AMD EPYC).", "Together these used 15 vCPU-minutes."]}}